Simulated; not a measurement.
{"formula": "Y2GaAl", "space_group": "P2_1/m", "property": "relaxed structure and formation energy", "method": {"name": "r²SCAN", "program": "dft", "known_error": "On alloys and other crystals with few anions or none in our tests, it missed measured formation enthalpies by 0.05 eV per atom and volumes by 1.5% on average. Its competing phases and elements may have used any of our builds. Put on one zero, their energies agreed within 0.13 meV per atom in nine of ten, but about one magnetic run in fifty ended in another state."}, "notes": ["A learned potential took the relaxation's first steps, and DFT finished it. No distortion of lower symmetry was looked for, except any that an order of spins or orbitals brings, so the crystal may be unstable against one.", "The hull is built from a list of measured and predicted phases of these elements, in the same method. Most of those were relaxed by a learned potential and then loosely by DFT, which in a few left the potential's cell as it was.", "In our tests the cohesive energies of 22 transition metals missed by 0.4 eV per atom on average, and a compound carries its elements' errors in proportion.", "The states at the Fermi level are averaged over about 0.1 eV.", "A label such as Y1 counts that element's sites, in the structure's order.", "The formation energy is relative to hcp Y (ferromagnetic in r²SCAN, unlike the real metal; the moments lower that metal by about 40 meV per Y atom), α-Ga and fcc Al."], "caution": "Some of these results are doubtful; see the notes after them.", "structure": {"cell": {"a": 5.925, "b": 4.112, "c": 8.544, "beta": 108.5}, "sites": [["Y", "2e", 0.2054, 0.25, 0.4256], ["Y", "2e", 0.7151, 0.25, 0.9335], ["Ga", "2e", 0.1421, 0.25, 0.787], ["Al", "2e", 0.6419, 0.25, 0.2853]], "relaxed_in": "r²SCAN", "before_relaxation": {"source": "a calculated one from the Alexandria database", "space_group": "P2_1/m", "cell": {"a": 5.939, "b": 4.072, "c": 8.617, "beta": 107.93}, "sites": [["Y", "2e", 0.2063, 0.25, 0.4267], ["Y", "2e", 0.7137, 0.25, 0.9332], ["Ga", "2e", 0.1369, 0.25, 0.7884], ["Al", "2e", 0.6387, 0.25, 0.2865]]}}, "values": {"formation_energy_eV_per_atom": -0.623, "energy_above_hull_meV_per_atom": 4, "cohesive_energy_eV_per_atom": 4.29, "band_gap_eV": 0.0, "states_at_fermi_level_per_eV_per_atom": 0.58, "unenhanced_sommerfeld_coefficient_mJ_per_K2_per_mol_of_atoms": 1.37, "density_g_per_cm3": 4.62, "volume_Å3_per_atom": 24.67, "magnetic_order": "ferromagnetic", "kind_of_order_is_decided_in_this_method": true, "net_moment_μB_per_formula_unit": 0.53, "dimensions_of_bonding": 3, "is_polar": false, "nearest_neighbours_Å": {"Ga–Al": 2.6, "Y–Ga": 3.06}, "neighbours": {"Y1": "3 Ga (2 at 3.06 and 1 at 3.23 Å), 4 Al (2 at 3.12, 1 at 3.17 and 1 at 3.18 Å) and 6 Y (2 at 3.71, 2 at 3.84 and 2 at 3.90 Å)", "Y2": "4 Ga (2 at 3.06, 1 at 3.16 and 1 at 3.22 Å), 3 Al (2 at 3.11 and 1 at 3.17 Å) and 6 Y (2 at 3.72, 2 at 3.81 and 2 at 3.84 Å)", "Ga": "2 Al at 2.60 Å (105° apart) and 7 Y at 3.06 to 3.23 Å", "Al": "2 Ga at 2.60 Å (105° apart) and 7 Y at 3.11 to 3.18 Å"}, "lowest_mixture_of_other_formulas": [{"formula": "Y3Ga2", "space_group": "I4/mcm", "share_of_atoms": 0.625, "formation_energy_eV_per_atom": -0.653, "structure_is_from": "the Materials Project"}, {"formula": "YAl2", "space_group": "Fd-3m", "share_of_atoms": 0.375, "formation_energy_eV_per_atom": -0.581, "structure_is_from": "the Materials Project"}], "energy_above_that_mixture_meV_per_atom": 4}, "notes_on_the_results": {"notes": ["Learned potentials relaxed some other structures of this formula and put them higher, and DFT didn't calculate them. The nearest is in space group Fm-3m, and is estimated to lie about 90 meV per atom higher.", "The relaxed crystal is itself among the listed phases, one from Alexandria.", "DFT often gives a metal weak moments that the real one lacks, so this one's may not be real."]}, "run_times": {"relaxation_and_ground_state": ["The learned potential PET-MAD, first guess at the structure, which DFT may not use (8 atoms): 10 s on 4 vCPUs (Intel Xeon).", "r²SCAN single point, 7 runs (8 atoms): from 12 s (168 k-points, light settings) to 71 s (168 k-points, spin-polarised, light settings) on 4 vCPUs (AMD EPYC), summing to 3.6 min.", "r²SCAN single point, 6 runs: from 9 s (8 atoms, 200 k-points, spin-polarised, light settings) to 22 s (8 atoms, 420 k-points, spin-polarised) on 16 vCPUs (AMD EPYC), summing to 78 s.", "r²SCAN relaxation, 3 runs (8 atoms): from 11 s (200 k-points, 5 steps) to 17 s (420 k-points, 5 steps) on 16 vCPUs (AMD EPYC), summing to 43 s.", "r²SCAN single point with band energies (8 atoms, 420 k-points, bands at 317 k-points, spin-polarised): 31 s on 16 vCPUs (AMD EPYC).", "Together these used 56 vCPU-minutes."]}}